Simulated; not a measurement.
{"formula": "Ba2SiP2", "space_group": "P2_1/c", "property": "dielectric response", "method": {"name": "r²SCAN perturbation theory for the field, and r²SCAN+rVV10 finite displacements for the vibrations, at 0 K", "program": "dft", "known_error": "In our tests against measurements, in r²SCAN, electronic permittivities of main-group and closed-shell compounds were typically 4% too high (65 crystals), and static ones under 20 were 4% off (85, mostly measured at room temperature)."}, "notes": ["In our tests on crystals that have gaps under 1.5 eV and no Pb or Bi, the electronic permittivity was up to 40% off.", "The indices and the reflectance, at normal incidence, hold well below the gap and above the vibrations, and the polarisability is by Clausius and Mossotti's relation. A single permittivity is a mean over directions, and the single index and the reflectance follow from the mean electronic permittivity. The principal indices are listed lowest first, and the birefringence is their spread.", "Tensors have x along a and y in the plane of a and b, and a Born tensor is that of the atom at its site's listed position, with a row for each direction of the field. An element's sites are numbered in the structure's order.", "The listed frequencies are harmonic, at Γ and transverse, with each degenerate set given once. Stability away from Γ wasn't calculated."], "caution": "Some of these results are doubtful; see the notes after them.", "structure": {"cell": {"a": 8.529, "b": 9.501, "c": 7.42, "beta": 106.34}, "sites": [["Ba", "4e", 0.0087, 0.1464, 0.265], ["Ba", "4e", 0.4846, 0.6637, 0.1008], ["Si", "4e", 0.3619, 0.0127, 0.9641], ["P", "4e", 0.2418, 0.5917, 0.6557], ["P", "4e", 0.2467, 0.0941, 0.6794]], "relaxed_in": "r²SCAN+rVV10", "starting_structure": "a guess, made by putting other elements into another crystal's structure, and relaxing or resizing it with learned potentials"}, "values": {"static_permittivity": 16.1, "electronic_permittivity": 8.91, "ionic_permittivity": 7.17, "refractive_index": 2.98, "principal_refractive_indices": [2.817, 3.003, 3.127], "birefringence": 0.31, "reflectance_below_the_gap": 0.248, "electronic_polarisability_Å3_per_formula_unit": 25.0, "static_permittivity_tensor": [[18.1, 0, 1.0], [0, 14.0, 0], [1.0, 0, 16.1]], "electronic_permittivity_tensor": [[9.4, 0, 0.38], [0, 7.93, 0], [0.38, 0, 9.4]], "born_charges_e": [{"site": "Ba1", "mean": 3.13, "tensor": [[4.05, -0.27, 0.81], [0.01, 2.49, 0.05], [0.65, 0.5, 2.86]]}, {"site": "Ba2", "mean": 1.7, "tensor": [[0.67, -0.01, -0.45], [-0.09, 2.59, 0.07], [-0.24, -0.17, 1.82]]}, {"site": "Si", "mean": 0.8, "tensor": [[1.09, 0.35, -0.13], [0.13, -0.18, -1.1], [-0.19, -1.16, 1.51]]}, {"site": "P1", "mean": -2.79, "tensor": [[-3.21, 0.64, 0.72], [0.27, -2.44, -0.21], [0.15, -0.19, -2.7]]}, {"site": "P2", "mean": -2.85, "tensor": [[-2.6, 0.29, -0.94], [0.04, -2.45, 0.65], [-0.37, 0.42, -3.49]]}], "infrared_active_frequencies_cm-1": [62, 64, 68, 73, 76, 84, 91, 94, 100, 130, 139, 150, 154, 164, 176, 178, 180, 198, 198, 217, 219, 236, 241, 385, 390, 505, 507], "permittivity_that_each_adds": [0.05, 0.19, 0.1, 0.54, 0.0, 0.03, 0.0, 0.09, 0.41, 0.35, 1.42, 0.04, 1.47, 1.22, 0.07, 0.11, 0.14, 0.07, 0.1, 0.19, 0.01, 0.01, 0.0, 0.0, 0.26, 0.05, 0.22], "other_optical_frequencies_cm-1": [59, 61, 68, 73, 83, 84, 85, 90, 100, 109, 111, 124, 152, 155, 164, 164, 167, 168, 171, 192, 216, 221, 226, 229, 324, 325, 505, 506, 529, 529], "highest_polar_longitudinal_frequency_cm-1": 526}, "ground_state": {"method": "r²SCAN+rVV10", "program": "dft", "energy_above_hull_meV_per_atom": 0, "magnetic_order": "none"}, "notes_on_the_results": {"notes": ["The least direct gap is only 0.83 eV in r²SCAN+rVV10, whose gaps are usually too narrow, so the electronic permittivity and the figures that grow with it may be too large. In our tests r²SCAN's ε∞ was 7% above measurement in GaAs, but 29% in Cu₂O, whose band edge has d states.", "Of the 7.17 that the ions add to the mean permittivity, 1.47 comes from the vibration at 154 cm⁻¹ (kinetic energy 50% P, 29% Ba and 21% Si), 1.42 from that at 139 cm⁻¹ (40% P, 32% Ba and 27% Si) and 1.22 from that at 164 cm⁻¹ (70% P and 21% Ba). The lowest vibration that adds 0.1 or more is at 64 cm⁻¹ (97% Ba), and adds 0.19. The polar vibrations' mean frequency, weighted by what each adds and taken over inverse squares, is 125 cm⁻¹.", "The lowest optical vibration's kinetic energy is 94% Ba, and the highest one's 87% Si and 13% P.", "The structure's symmetry forbids piezoelectricity.", "The remaining notes are on the crystal's structure and ground state.", "At its size, the gap in r²SCAN+rVV10 is typically 20 to 40% too narrow, by our tests, and can be under half the real one."]}, "run_times": {"this_property": ["r²SCAN+rVV10 finite-difference Γ-point phonons with their ground state (20 atoms, 40 k-points): 2.8 min on 16 vCPUs (AMD EPYC).", "r²SCAN DFPT permittivity and Born charges with their ground state (20 atoms, 40 k-points, further k-points of its own for the field's response): 85 s on 16 vCPUs (AMD EPYC).", "Together these used 67 vCPU-minutes."]}}